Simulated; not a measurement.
{"film": "amorphous Ga–Zn oxide (Ga:Zn = 1:5)", "defect": "an oxygen vacancy", "method": "Plane-wave PAW DFT in VASP 6.6.1, with the potentials In_d, Ga_d_GW, Zn, O and H, at 450 eV, in a periodic amorphous cell of about 72 metal atoms, made self-consistent at the one k-point (¼, ¼, ¼). Each run begins with a rough one in PBEsol, which in a charged cell gives a BRMIX warning, as it starts from neutral atoms. Every run is a single point at a structure that r²SCAN relaxed in our DFT code, in a cell that a learned potential had quenched. A defect's structure is a minimum from a search about one site. It needn't be the lowest there, nor its charge the stable one. The cell has one defect for about 100 O, and a uniform background cancels any charge. Its O are matched to the perfect film's by the least movement, which also names any vacant site, and a distance from the defect is from the nearest of that site and its H. The O K edge is the absorption of X-rays by one O's 1s electron, in the dipole approximation, as the mean of three polarisations. The cell is made self-consistent, without spin, with a whole 1s electron or half of one taken from that O and from the cell, in the meta-GGA r²SCAN or LAK. With that density held, the empty levels are found at four special k-points. A line's energy is its level, plus the cost in total energy of the whole hole in the same functional, plus one constant for each method, which puts crystalline ZnO's highest peak at 537.6 eV, the median of seven published spectra, which span 1.1 eV. Lines are Gaussians, 1 eV wide at half height, and there are no vibrations or excitations of a second electron. Everything is for 528 to 548 eV. The edge is where the cross-section first reaches 0.25 Mb, the mean energy is weighted by it, and a peak is a maximum that stands out by 3% of the highest. An initial-state shift is the depth of r²SCAN's 1s level with no hole, less the mean in the perfect cell. For that, the levels of the half of the atoms that lie furthest from the defect are aligned with the perfect cell's. The O is the hydroxyl's, or at a vacancy the one within 4 Å whose level the vacancy changes most, up or down. It's compared with the O at the same site of the perfect film. A film's spectrum would be the mean over all its O. In, Ga and Zn count as bonded to O within 2.65, 2.35 and 2.5 Å, and to H within 2.45, 2.2 and 2.25, and H to O within 1.3.", "film's_making": "The film is modelled by 7 cubic, periodic and stoichiometric cells of 150 atoms, with no surface and no hydrogen of their own. A learned potential cooled each from a melt, at 30 K/ps from 1,900 to 700 K, at no pressure. Most compositions were cooled more slowly, but those like this one then tend to crystallise. 1 more of this film's cells was dropped for beginning to crystallise. r²SCAN relaxed the cells to zero pressure, though a cube keeps a shear stress of about 1 GPa, and aged them: it put a vacancy (neutral, and +2) or a proton at each O, or a hydride beside each metal atom, relaxed, undid that and relaxed again, and kept any form that was over 0.04 eV lower with no O–O or metal–metal bond. A wider search can still find lower ones. A sputtered or ALD film isn't made so, and its structure may differ.", "known_errors": "At three sites in r²SCAN with a whole hole, a 3×3×3 mesh in place of the four k-points changed the cross-section by 1% on average, and moved the edge and peaks by at most 0.1 eV, though a faint peak can come or go. No larger cell was tried, and no second code has repeated a spectrum.", "lab_check": "Six measured peaks of crystalline β-Ga₂O₃, In₂O₃ and Mg(OH)₂ were compared with our nearest ones. On the scale that we had fixed beforehand, from the highest peaks of ZnO and MgO, r²SCAN's with a whole hole were 1.0 eV off on average, or 30% of the peaks' spacing, which misses our bar of 15%. That matched different peaks of MgO, so after seeing the spectra we set the scale here on ZnO alone. On it the miss is 0.5 eV (15%) with a whole hole in either functional, which is no fresh test. Half a hole does as well on the oxides, but gives no separate first peak in the hydroxide. The heights weren't checked, and we found no measured spectrum of a film like these or of a defect.", "series": "O K edges: oxygen vacancies in amorphous Ga–Zn oxide (Ga:Zn = 1:5)", "cell": {"name": "cell 3, site 84", "atoms_with_no_defect": "Ga12 Zn60 O78", "side_Å": 12.41, "film's_density_g/cm³": 5.27}, "charge": "0", "metals_about_the_vacant_site_in_the_perfect_film": "Ga2Zn", "atoms_within_4_Å_of_the_defect_or_described_below,_by_their_numbers_in_this_cell,_xyz_in_Å": "the vacant site: 0.00 0.00 0.00; Ga 9: -1.26 -0.29 0.68; Ga 4: 0.26 -0.49 -1.36; Zn 31: 1.53 1.20 0.81; O 132: 0.88 1.00 -2.33; O 94: -0.86 -1.56 2.03; O 91: -1.96 1.21 1.54; O 108: 1.62 -1.80 -1.43; O 106: 0.73 0.81 2.61; O 114: -2.90 -0.52 -0.28; O 112: -1.14 -0.81 -2.62; O 90: 2.96 -0.08 0.46; Zn 59: 2.22 -1.97 0.47; O 86: 1.33 2.99 0.18; Zn 54: 0.61 2.89 -1.65; Ga 3: 0.55 -1.04 3.20; Ga 5: -2.89 -0.44 -2.10; Zn 20: -1.04 1.53 3.19; O 142: 2.18 -1.61 2.58; Zn 42: -1.05 1.28 -3.53; Zn 24: -3.75 1.00 0.57", "O": "atom 90", "is": "the most changed O within 4 Å", "neighbours_(and_how_many_O_each_metal_has)": "Zn at 1.95 Å (3 O), Zn at 1.97 Å (4 O), Zn at 2.02 Å (4 O), Zn at 2.02 Å (4 O)", "from_the_defect_Å": 2.99, "in_the_perfect_film": "Zn at 1.95 Å (4 O), Zn at 2.00 Å (4 O), Zn at 2.01 Å (4 O), Zn at 2.02 Å (4 O)", "moved_from_there_Å": 0.03, "initial-state_shift_in_r²SCAN_eV": 0.34, "of_which_the_change_from_the_perfect_film_eV": 0.19, "absorption_in_the_perfect_film": {"cross-section_in_Mb_at_every_0.5_eV_from_528_eV": {"r²SCAN, whole hole": "0.00 0.00 0.00 0.00 0.00 0.00 0.01 0.07 0.21 0.45 0.70 0.86 0.97 1.06 1.05 0.86 0.77 0.85 0.94 0.89 0.81 0.74 0.62 0.48 0.37 0.34 0.34 0.36 0.39 0.45 0.49 0.45 0.42 0.45 0.45 0.42 0.42 0.43 0.41 0.40 0.40", "r²SCAN, half a hole": "0.00 0.00 0.00 0.00 0.00 0.02 0.06 0.15 0.28 0.44 0.59 0.73 0.87 1.06 1.09 0.94 0.90 1.05 1.12 1.10 1.08 0.98 0.80 0.60 0.50 0.46 0.44 0.45 0.51 0.58 0.55 0.50 0.53 0.54 0.51 0.50 0.52 0.50 0.49 0.48 0.45", "LAK, whole hole": "0.00 0.00 0.00 0.00 0.00 0.00 0.02 0.09 0.27 0.51 0.72 0.85 0.96 1.05 0.95 0.77 0.75 0.86 0.91 0.83 0.76 0.70 0.58 0.45 0.36 0.33 0.32 0.34 0.38 0.44 0.47 0.44 0.42 0.45 0.44 0.41 0.41 0.41 0.40 0.40 0.39"}, "peaks_in_eV_(and_Mb)": {"r²SCAN, whole hole": "534.7 (1.08), 537.0 (0.94), 543.0 (0.49), 544.7 (0.46)", "r²SCAN, half a hole": "534.8 (1.11), 537.0 (1.12), 542.6 (0.59), 544.3 (0.54)", "LAK, whole hole": "534.5 (1.05), 536.9 (0.91), 543.0 (0.47), 544.6 (0.46)"}, "edge_eV": {"r²SCAN, whole hole": 532.09, "r²SCAN, half a hole": 531.89, "LAK, whole hole": 531.96}, "mean_energy_eV": {"r²SCAN, whole hole": 538.73, "r²SCAN, half a hole": 538.97, "LAK, whole hole": 538.66}}, "absorption_with_the_defect": {"cross-section_in_Mb_at_every_0.5_eV_from_528_eV": {"r²SCAN, whole hole": "0.00 0.00 0.00 0.00 0.00 0.00 0.01 0.08 0.32 0.66 0.79 0.79 0.89 0.96 0.95 0.84 0.71 0.71 0.84 0.83 0.75 0.75 0.67 0.54 0.43 0.35 0.35 0.39 0.40 0.43 0.49 0.49 0.44 0.44 0.45 0.43 0.42 0.43 0.45 0.45 0.46", "r²SCAN, half a hole": "0.00 0.00 0.00 0.00 0.00 0.01 0.05 0.18 0.43 0.64 0.69 0.75 0.87 0.98 1.02 0.90 0.81 0.92 1.02 0.96 1.00 0.99 0.84 0.67 0.51 0.46 0.48 0.47 0.48 0.55 0.59 0.53 0.52 0.53 0.52 0.50 0.51 0.53 0.53 0.53 0.52", "LAK, whole hole": "0.00 0.00 0.00 0.00 0.00 0.00 0.02 0.13 0.40 0.68 0.76 0.80 0.89 0.92 0.90 0.76 0.67 0.71 0.82 0.78 0.70 0.70 0.62 0.51 0.42 0.35 0.35 0.38 0.38 0.42 0.47 0.47 0.44 0.44 0.44 0.42 0.41 0.42 0.43 0.44 0.44"}, "peaks_in_eV_(and_Mb)": {"r²SCAN, whole hole": "534.7 (0.97), 537.2 (0.86), 543.2 (0.50)", "r²SCAN, half a hole": "534.9 (1.03), 537.0 (1.02), 538.2 (1.01), 542.9 (0.59)", "LAK, whole hole": "534.7 (0.92), 537.1 (0.83), 543.2 (0.48)"}, "edge_eV": {"r²SCAN, whole hole": 531.88, "r²SCAN, half a hole": 531.65, "LAK, whole hole": 531.76}, "mean_energy_eV": {"r²SCAN, whole hole": 538.79, "r²SCAN, half a hole": 538.97, "LAK, whole hole": 538.73}}, "change_from_the_perfect_film_eV": {"edge": {"r²SCAN, whole hole": -0.21, "r²SCAN, half a hole": -0.24, "LAK, whole hole": -0.2}, "mean energy": {"r²SCAN, whole hole": 0.06, "r²SCAN, half a hole": 0.0, "LAK, whole hole": 0.07}}, "run_times": ["r²SCAN ground state, with core levels and field gradients, in VASP, 2 runs (149 to 150 atoms): 329 to 434 s each on 16 vCPUs (AMD EPYC).", "r²SCAN single point with a core hole, and its absorption at that density, in VASP, 2 runs (149 to 150 atoms): 1,617 to 3,317 s each on 16 vCPUs (AMD EPYC).", "r²SCAN single point with half a core hole, and its absorption at that density, in VASP, 2 runs (149 to 150 atoms): 1,219 to 1,811 s each on 16 vCPUs (Intel Xeon).", "LAK single point with a core hole, and its absorption at that density, in VASP, 2 runs (149 to 150 atoms): 1,043 to 1,415 s each on 16 vCPUs (AMD EPYC).", "LAK ground state, with core levels and field gradients, in VASP, 2 runs (149 to 150 atoms): 434 to 481 s each on 16 vCPUs (AMD EPYC, Intel Xeon)."]}